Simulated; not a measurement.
{"fragment": "Ti(NH3)CpCl", "formula": "TiC5H8NCl", "abbreviations": {"Cp": "cyclopentadienyl, C5H5"}, "face": "TiN(100)", "about": "Part of a network of reactions for the thermal atomic layer deposition of TiN on itself. The slab was cut from the crystal at rev-vdW-DF2's lattice (a = 4.230 Å), and is 6.4 Å thick, with its lowest 50% of atoms held and N and Ti outermost. In rev-vdW-DF2 it had the lowest surface energy of 6 endings with the film's own formula, of 6 low-index faces that aren't polar, each in its smallest cell. In rev-vdW-DF2's tests of this slab with Cl, CO and an adatom, a finer k-mesh than the energies' moved an energy of adsorption by up to 0.03 eV (1.4%), a wider cell (where the site was the same) by 0.010 eV (0.5%), and more held layers by 0.12 eV (6.2%), where the percentages are of those energies' mean size. Its low work function can bring the program's warning of density in the vacuum, but 7.5 Å more vacuum moved the energies of NH₃, NH₂ and Br by under 0.001 eV (0.1% of their binding). Vibrations are taken on a rigid slab, so by the reduced mass the stretch of a bond to one of its N, other than H's, can be a quarter or more too low.", "method": "Plane-wave PAW DFT. rev-vdW-DF2 made the structures and vibrations, from starts that learned potentials proposed, and r²SCAN+rVV10, optB88-vdW and RPBE are single points on those structures. optB88-vdW is close kin to rev-vdW-DF2, so their agreement shows little, and RPBE has no dispersion, so it binds large fragments too weakly. A star marks what is adsorbed. Each fragment is alone in its cell on a clean face, where a film that grows is crowded and rough. Energies are electronic, with no zero-point energy unless they say so. The slab is Ti48N48, with its lowest 48 atoms held, in a cell of 1.07 nm² by 25 Å, with a dipole correction. Its k-mesh is 2×2 shifted for structures and 3×3 for energies, which are extrapolated from a Gaussian smearing of 0.2 eV. Each energy had a search for lower electronic states. rev-vdW-DF2's also tested for a magnet, and the other methods have spin only where it found one. Free molecules and solids were relaxed in rev-vdW-DF2 too, in cells and meshes of their own, and each method has one cutoff for them and the slab. Atoms count as bonded within 1.22 times the sum of their covalent radii plus 0.1 Å, and hollows of different stacking aren't told apart. Wavenumbers are with the slab held still, so by the reduced mass the stretch of a bond to one of its atoms is too low, by up to about half where that atom is much the lighter.", "search": "The learned potential PET-MAD relaxed 112 starts, which were made by docking it at random sites. It then tried 96 changes to the lowest. Another learned potential relaxed 144 more starts. DFT relaxed 5 of the proposed structures. Its state came from none of those searches' starts, but from a second search or a saddle's descent.", "known_errors": ["Against 9 binding energies of H, O and small molecules on Ru, Rh and Ir, derived from measurements, the mean absolute error was 0.33 eV (29% of the mean size) in rev-vdW-DF2, 0.49 (43%) in r²SCAN+rVV10, 0.33 (29%) in optB88-vdW and 0.29 (25%) in RPBE. In rev-vdW-DF2, all of them were too strong. RPBE's error is mostly that of NH₃ and two alkanes, which it binds too weakly or not at all. In rev-vdW-DF2, 7 differences between them of over 0.2 eV (0.61 on average) were 25% off, and 100% had the right sign. So rev-vdW-DF2 missed our pass mark (0.2 eV and 25%, with differences under 50% off and 85% right in sign). Trends between faces are barely tested. No measured case had a halogen, a precursor or a large ligand, or was on Mo or a compound.", "In all 26 whole reactions that were checked against tabulated enthalpies (of metal halides, carbonyls and RuO₄), all four methods put the way from the gaseous precursor to the film too far uphill, by a mean 1.6 to 1.9 eV a molecule (47% to 57% of the mean size). Their spread doesn't show this error, and how it's shared among the steps is unknown.", "A random 75 early fragments were searched again, about three times as hard and from another seed. In rev-vdW-DF2 that found a state over 0.1 eV lower (3% of a mean formation energy) in 6 of them, by at most 0.8 eV. The larger ones among them had had about 50 to 65 starts on PET-MAD, where later ones have 112."], "formation_energy_eV": {"reaction": "Ti(solid) + 5 CH4(g) + HCl(g) + NH3(g) → Ti(NH3)CpCl* + 8 H2(g)", "rev-vdW-DF2": 1.63, "r²SCAN+rVV10": 1.81, "optB88-vdW": 1.37, "RPBE": 4.15, "range": "2.78 eV, 124% of their mean size (0.44 eV without RPBE)", "signs": "agree"}, "in_rev-vdW-DF2": {"bonded": "Ti to 1 N and 4 Ti; Cl to 1 Ti", "bonds_to_the_slab_Å": {"Ti1–N(s)": [2.02], "Ti1–Ti(s)": [2.94, 3.06, 3.06, 3.23], "Cl12–Ti(s)": [2.55]}, "own_bonds_Å": {"Ti1–C2": 2.32, "Ti1–C4": 2.34, "C2–C4": 1.43, "Ti1–C6": 2.39, "C4–C6": 1.42, "Ti1–C8": 2.4, "C6–C8": 1.42, "Ti1–C10": 2.36, "C2–C10": 1.44, "C8–C10": 1.41, "Ti1–Cl12": 2.42, "Ti1–N13": 2.32}, "bader_charge_e": 0.11, "bader_charges_e": {"Ti1": 1.47, "C2": -0.24, "C4": -0.16, "C6": -0.15, "C8": -0.12, "C10": -0.17, "Cl12": -0.71, "N13": -1.14}, "work_function_eV": {"clean": 3.17, "with_it": 2.96}, "d_band_centre_of_the_bonded_atoms_when_clean_eV": 0.79, "moment_of_the_cell_μB": 0.91, "largest_move_of_a_slab_atom_Å": 0.13, "wavenumbers_cm-1": "54 70 77 97 114 128 151 175 182 221 230 261 287 317 341 364 551 589 594 637 753 763 786 809 824 868 877 977 995 1037 1051 1105 1213 1232 1339 1351 1407 1413 1563 1581 3042 3110 3125 3129 3146 3149 3311 3416", "structure_Å": "Ti1 0.00 0.00 2.07; C2 2.23 -0.25 2.66; H3 3.12 -0.12 2.05; C4 1.68 0.76 3.51; H5 1.98 1.81 3.52; C6 0.71 0.14 4.35; H7 0.09 0.63 5.10; C8 0.65 -1.24 4.02; H9 -0.03 -1.97 4.45; C10 1.59 -1.49 2.99; H11 1.82 -2.46 2.55; Cl12 -2.26 -0.74 2.51; N13 -0.98 2.06 2.47; H14 -1.98 1.85 2.50; H15 -0.65 2.24 3.42; H16 -0.87 2.96 1.96; Ti(s) -0.42 1.92 -0.12; Ti(s) 2.14 0.22 -0.10; Ti(s) -2.13 -0.64 -0.03; Ti(s) 0.41 -2.34 -0.11; N(s) 0.01 -0.20 0.06"}, "run_times": ["a search for a fragment's poses with the learned potential PET-MAD (112 atoms): 757 s on 16 vCPUs (Intel Xeon).", "relaxations with a learned potential, and not DFT (112 atoms): 31 s on one shared H100.", "rev-vdW-DF2 relaxation of a slab, 6 runs (96 to 112 atoms): 72 to 1,855 s each on 16 vCPUs (AMD EPYC, Intel Xeon).", "rev-vdW-DF2 single point on a slab, with a search for lower electronic states, 2 runs (96 atoms): 53 to 339 s each on 16 vCPUs (AMD EPYC, Intel Xeon).", "r²SCAN+rVV10 single point on a slab, with a search for lower electronic states (96 atoms): 141 s on 16 vCPUs (AMD EPYC).", "optB88-vdW single point on a slab, with a search for lower electronic states (96 atoms): 53 s on 16 vCPUs (AMD EPYC).", "RPBE single point on a slab, with a search for lower electronic states (96 atoms): 125 s on 16 vCPUs (Intel Xeon).", "rev-vdW-DF2 single point on a slab, with a search for lower electronic states (112 atoms): 289 s on 32 vCPUs (Intel Xeon).", "rev-vdW-DF2 force constants of an adsorbate by finite differences in the DFT code, 3 runs (112 atoms): 1,591 to 2,142 s each on 16 vCPUs (Intel Xeon).", "r²SCAN+rVV10 single point on a slab, with a search for lower electronic states (112 atoms): 999 s on 32 vCPUs (Intel Xeon).", "optB88-vdW single point on a slab, with a search for lower electronic states (112 atoms): 420 s on 32 vCPUs (Intel Xeon).", "RPBE single point on a slab, with a search for lower electronic states (112 atoms): 118 s on 32 vCPUs (AMD EPYC)."]}